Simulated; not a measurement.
{"formula": "LaYV2O8", "space_group": "I-4m2", "property": "second-order optical susceptibility", "method": {"name": "r²SCAN perturbation theory to third order, for the electrons at low frequency with the ions held", "program": "The DFT code, with our own scripts for the figures over directions", "known_error": "In our tests on 17 crystals with gaps over 1.5 eV in r²SCAN, a main entry was typically 15% from the one measured with infrared light and at worst 3 times it, in NaNO₂, and small entries were far rougher."}, "notes": ["The response has local fields but no excitons, and keeps r²SCAN's own gap, which is about 3.4 eV on its k-mesh, though a mesh can miss the band edges.", "d is half of χ⁽²⁾, in Voigt's notation with x, y and z along a, b and c. Symmetry, and Kleinman's at low frequency, gives the entries that aren't listed, and all change sign in the inverted crystal.", "A powder's d is Kurtz and Perry's root mean square over orientations, which ignores phase matching. The largest d is a size, without its sign.", "Miller's ratio is the powder's d over the cube of the mean linear susceptibility.", "The remaining notes are on the crystal's structure and ground state.", "In our tests on thirteen oxides of pentavalent V, the gap in r²SCAN was from 13% narrower than the measured one to 30% wider, and more often wider."], "values": {"powder_d_pm_per_V": 0.49, "largest_d_with_pump_and_harmonic_polarised_alike_pm_per_V": 0.67, "light_polarised_for_that_d": "at θ = 55° from z and φ = 0° from x", "d_pm_per_V": {"d31": -0.58}, "refractive_indices_for_light_polarised": {"across c": 1.921, "along c": 2.116}, "miller_ratio_pm_per_V": 0.019}, "structure": {"cell": {"a": 7.304, "c": 6.412}, "sites": [["La", "2a", 0, 0, 0], ["Y", "2c", 0, 0.5, 0.25], ["V", "2b", 0, 0, 0.5], ["V", "2d", 0, 0.5, 0.75], ["O", "8i", 0.1848, 0, 0.6645], ["O", "8i", 0.3242, 0, 0.0747]], "relaxed_in": "r²SCAN", "starting_structure": "a guess, made by putting other elements into another crystal's structure, and relaxing or resizing it with learned potentials"}, "ground_state": {"method": "r²SCAN", "program": "dft", "energy_above_hull_meV_per_atom": 18, "magnetic_order": "none"}, "run_times": {"this_property": ["r²SCAN DFPT Raman tensors and χ⁽²⁾ with their ground state (12 atoms, 3×3×3 k-mesh, 4×4×4 k-mesh for the density and further k-points of its own for the field's response): 24 s on 16 vCPUs (AMD EPYC)."]}}